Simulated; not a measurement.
{"formula": "LaNiAs", "space_group": "P-6m2", "property": "plasma frequency and Fermi velocity", "method": {"name": "r²SCAN", "program": "The DFT code and BoltzTraP2 26.3.1", "known_error": "In our tests on 28 metals, its plasma frequencies missed the measured ones by 13% in the median and were mostly too high, most of all in the magnets Fe and FeSn, at 1.7 and 2.6 times the measured."}, "notes": ["BoltzTraP2 interpolated the bands from 120 irreducible k-points. The sums over the Fermi surface are at 300 K, without spin–orbit coupling. The plasma frequency is Drude's, unscreened. All electrons are taken to have one mean free path λ, which isn't calculated. Correlations that make electrons heavier are left out."], "caution": "The crystal's structure or ground state is in some doubt; see the notes after the results.", "structure": {"cell": {"a": 4.154, "c": 12.379}, "sites": [["La", "1a", 0, 0, 0], ["La", "2g", 0, 0, 0.3334], ["Ni", "1d", "1/3", "2/3", 0.5], ["Ni", "2i", "2/3", "1/3", 0.1668], ["As", "1f", "2/3", "1/3", 0.5], ["As", "2h", "1/3", "2/3", 0.167]], "relaxed_in": "r²SCAN", "starting_structure": "a calculated one from the Alexandria database"}, "values": {"plasma_frequency_eV": 2.19, "rms_fermi_velocity_1e5_m_per_s": 3.53, "resistivity_times_mean_free_path_1e-16_ohm_m2": 38.4, "lowest_plasma_frequency_eV": 1.08, "highest_plasma_frequency_eV": 2.57, "resistivity_times_mean_free_path_along_best_axis_1e-16_ohm_m2": 28.2, "resistivity_times_mean_free_path_along_worst_axis_1e-16_ohm_m2": 138}, "ground_state": {"method": "r²SCAN", "program": "dft", "energy_above_hull_meV_per_atom": 52, "magnetic_order": "none"}, "notes_on_the_results": {"notes": ["The plasma frequency is 2.57 eV in the ab plane and 1.08 along c, with a root mean square of 2.19. On their own k-mesh, these sums have 0.30 states per eV and atom at the Fermi level.", "The resistivity times λ is 28.2 × 10⁻¹⁶ Ω m² in the ab plane and 138 along c, with a harmonic mean of 38.4.", "The remaining notes are on the crystal's structure and ground state.", "Another structure of this formula, one built by analogy with a form of LaPdAs, in space group P6_3/mmc, lies 5 meV per atom below the crystal."]}, "run_times": {"this_property": ["r²SCAN single point with band energies (9 atoms, 400 k-points, bands at 48 k-points): 31 s on 4 vCPUs (AMD EPYC).", "r²SCAN single point with band energies, 2 runs (9 atoms, 400 k-points): 18 s (bands at 120 k-points) and 30 s (bands at 320 k-points) on 16 vCPUs (AMD EPYC).", "BoltzTraP2, band interpolation and Boltzmann transport, 2 runs (9 atoms, 9 bands): 3 s (48 irreducible k-points) and 3 s (120 irreducible k-points) on 4 vCPUs (AMD EPYC).", "Together these used 15 vCPU-minutes."]}}